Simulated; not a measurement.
{"material": "amorphous Hf₀.₇Si₀.₃O₂ on GaN", "family": "amorphous insulators on GaN and silicon carbide", "design": {"channel": "GaN", "host": "Hf", "guest": "Si", "share": 0.3, "nitrogen": 0}, "what": "one cell of amorphous Hf₀.₇Si₀.₃O₂", "formula": "Hf24O68Si10", "method": "Quenched from the melt with the learned potential PET-MAD, which also gave the vibrations, and relaxed with its cell in r²SCAN (our DFT code). The gap with vibrations is from one snapshot, so its difference from the gap at rest is noisy. A gap is at Γ. It passes over one filled level for every 20 anions, and up to as many empty ones that are spread over fewer than ten atoms. The optical permittivity is from r²SCAN in VASP.", "check_against_measurements": {"summary": "Barriers for holes were compared with 18 photoemission values from three groups, mostly of simple oxides on GaN. A change of insulator within one group's values was 0.63 eV off, against 1.03 eV for predicting no change, but among the metal oxides alone it was hardly better than predicting no change. Barriers for electrons failed the same check (1.6 eV off, no better than no change), and oxynitrides, the interface's own dipole and the other properties are unchecked.", "properties": {"barrier for holes": {"bar": "missed, with an error in a change of 0.63 eV, where 0.5 was allowed and predicting no change gives 1.03", "least_change_taken_as_resolved": "0.65 eV"}}, "failed": {"barrier for electrons": "an error in a change of 1.63 eV, against a bar of 0.50 and 1.60 for predicting no change"}}, "caveats": ["The hybrid's gaps of these glasses can miss those of real films by about 2 eV either way. Silica's is 9.9 eV against a measured 8.9 (Afanas'ev and Stesmans, 2000), and MgO's barriers on GaN are 2.3 eV for holes and 0.1 for electrons, against a measured 1.2 and 2.8 (Supardan and colleagues, 2019)."], "caution": "Some of these results are doubtful; see the notes after them.", "quench_ps": 13.8, "partly_crystallised": false, "density_g_cm3": 6.567, "optical_permittivity_zz": 3.287, "gap_ev": {"r2scan": 4.978, "hse06": 6.066, "dielectric_dependent_pbe0": 7.304, "dielectric_dependent_pbe0_with_vibrations": 6.899}, "cations": {"Hf": {"anions_around": 6.083, "median_bond_angstrom": 2.089}, "Si": {"anions_around": 4.0, "median_bond_angstrom": 1.633}}, "largest_force_left_ev_angstrom": 0.036, "structure_from_learned_potential": {"lattice_angstrom": [[11.284, 0.0, 0.0], [0.0, 11.284, 0.0], [0.0, 0.0, 11.284]], "sites_fractional": [["O", 0.2673, 0.703, 0.9001], ["O", 0.9058, 0.1788, 0.8479], ["O", 0.6865, 0.1507, 0.0351], ["O", 0.709, 0.602, 0.6937], ["Si", 0.6555, 0.0326, 0.955], ["O", 0.3164, 0.032, 0.7086], ["O", 0.7265, 0.6805, 0.1835], ["O", 0.5715, 0.0979, 0.858], ["O", 0.8713, 0.5067, 0.8371], ["Si", 0.8635, 0.8736, 0.9081], ["Hf", 0.659, 0.4971, 0.8361], ["Hf", 0.2486, 0.1235, 0.0742], ["O", 0.32, 0.3156, 0.6449], ["O", 0.5044, 0.5784, 0.837], ["Hf", 0.886, 0.6369, 0.705], ["O", 0.9159, 0.9578, 0.3059], ["O", 0.1436, 0.9446, 0.3426], ["Hf", 0.379, 0.3698, 0.1805], ["Si", 0.0142, 0.0904, 0.8834], ["O", 0.9716, 0.9638, 0.9356], ["O", 0.7894, 0.3629, 0.2032], ["O", 0.8777, 0.6707, 0.5284], ["O", 0.3533, 0.5517, 0.1731], ["O", 0.4612, 0.7294, 0.0507], ["Hf", 0.1925, 0.1735, 0.6713], ["O", 0.8342, 0.8048, 0.0281], ["Hf", 0.0209, 0.5391, 0.4903], ["Hf", 0.0362, 0.0682, 0.4474], ["O", 0.2419, 0.7436, 0.2478], ["O", 0.7125, 0.0829, 0.2765], ["O", 0.9168, 0.449, 0.6055], ["O", 0.5902, 0.9573, 0.0594], ["O", 0.2598, 0.7822, 0.6873], ["O", 0.4245, 0.9039, 0.8643], ["Si", 0.1846, 0.8087, 0.3644], ["Hf", 0.6653, 0.5107, 0.5431], ["O", 0.4732, 0.1194, 0.368], ["Hf", 0.6483, 0.2493, 0.5701], ["Hf", 0.4901, 0.0042, 0.7153], ["Si", 0.8005, 0.4202, 0.334], ["Si", 0.3622, 0.341, 0.7813], ["O", 0.355, 0.3633, 0.3489], ["Hf", 0.4224, 0.8936, 0.0489], ["O", 0.7947, 0.1724, 0.6147], ["O", 0.4591, 0.4217, 0.0203], ["Si", 0.7868, 0.6723, 0.0574], ["Hf", 0.6396, 0.7015, 0.3326], ["Hf", 0.9028, 0.8245, 0.4291], ["Hf", 0.2155, 0.615, 0.7543], ["O", 0.2904, 0.4562, 0.8406], ["O", 0.7148, 0.5388, 0.3653], ["O", 0.9714, 0.372, 0.0018], ["O", 0.2879, 0.2351, 0.8487], ["O", 0.7023, 0.6174, 0.9582], ["O", 0.0963, 0.1656, 0.9785], ["O", 0.0633, 0.6218, 0.6684], ["O", 0.2157, 0.107, 0.5], ["O", 0.2426, 0.3142, 0.0782], ["O", 0.533, 0.2745, 0.1723], ["O", 0.6984, 0.357, 0.953], ["O", 0.8927, 0.7832, 0.8015], ["O", 0.0863, 0.3044, 0.7626], ["Hf", 0.3414, 0.442, 0.5013], ["Hf", 0.1462, 0.346, 0.923], ["O", 0.3451, 0.5776, 0.636], ["Si", 0.856, 0.0844, 0.2669], ["O", 0.7484, 0.9569, 0.8792], ["O", 0.5262, 0.406, 0.5411], ["O", 0.093, 0.5264, 0.9072], ["O", 0.53, 0.1317, 0.6094], ["O", 0.0732, 0.7273, 0.4106], ["O", 0.7066, 0.3743, 0.6873], ["O", 0.2407, 0.1361, 0.2442], ["O", 0.7373, 0.3445, 0.4408], ["O", 0.9238, 0.1708, 0.3617], ["O", 0.0286, 0.185, 0.5898], ["O", 0.5002, 0.8594, 0.6215], ["O", 0.304, 0.8436, 0.4458], ["O", 0.9338, 0.4661, 0.3564], ["O", 0.3392, 0.6062, 0.4094], ["Hf", 0.4009, 0.7332, 0.5564], ["Hf", 0.5423, 0.2649, 0.9744], ["O", 0.1657, 0.4497, 0.5034], ["O", 0.4231, 0.1338, 0.0449], ["O", 0.4091, 0.9665, 0.2136], ["O", 0.4759, 0.7311, 0.2808], ["Hf", 0.3199, 0.0367, 0.3655], ["O", 0.5011, 0.335, 0.8088], ["Hf", 0.9081, 0.2832, 0.6854], ["Hf", 0.2533, 0.9023, 0.8212], ["Si", 0.355, 0.6561, 0.2739], ["Hf", 0.5502, 0.0991, 0.2136], ["O", 0.1132, 0.0448, 0.7843], ["O", 0.2484, 0.9539, 0.003], ["O", 0.9629, 0.94, 0.539], ["O", 0.731, 0.8265, 0.402], ["Hf", 0.4003, 0.5917, 0.9707], ["O", 0.895, 0.1322, 0.1363], ["O", 0.9097, 0.5917, 0.0575], ["Si", 0.9572, 0.5096, 0.9526], ["Hf", 0.8278, 0.2738, 0.0601], ["O", 0.5597, 0.6494, 0.4988]]}, "structure_after_r2scan": {"lattice_angstrom": [[11.394, 0.291, 0.138], [0.291, 11.163, -0.147], [0.138, -0.147, 11.248]], "sites_fractional": [["O", 0.2702, 0.702, 0.9022], ["O", 0.9059, 0.1886, 0.869], ["O", 0.6886, 0.1469, 0.0224], ["O", 0.7157, 0.6117, 0.6974], ["Si", 0.6568, 0.0263, 0.9475], ["O", 0.3191, 0.0403, 0.7012], ["O", 0.729, 0.6999, 0.1962], ["O", 0.5684, 0.0878, 0.8531], ["O", 0.8773, 0.5057, 0.8424], ["Si", 0.8759, 0.8751, 0.9133], ["Hf", 0.6754, 0.515, 0.8474], ["Hf", 0.249, 0.1221, 0.0881], ["O", 0.3178, 0.3128, 0.6401], ["O", 0.5112, 0.5711, 0.8471], ["Hf", 0.8924, 0.6358, 0.7027], ["O", 0.8985, 0.9285, 0.28], ["O", 0.1298, 0.9443, 0.3386], ["Hf", 0.3842, 0.359, 0.1751], ["Si", 0.018, 0.0953, 0.8916], ["O", 0.9812, 0.9645, 0.9333], ["O", 0.7938, 0.3576, 0.2062], ["O", 0.8882, 0.6763, 0.5307], ["O", 0.3656, 0.5463, 0.175], ["O", 0.4581, 0.723, 0.056], ["Hf", 0.1873, 0.1825, 0.6684], ["O", 0.8399, 0.8217, 0.0391], ["Hf", 0.0263, 0.5365, 0.4848], ["Hf", 0.0313, 0.0792, 0.4503], ["O", 0.2445, 0.7403, 0.245], ["O", 0.7065, 0.072, 0.2622], ["O", 0.9184, 0.4563, 0.607], ["O", 0.583, 0.9577, 0.0498], ["O", 0.2508, 0.783, 0.6867], ["O", 0.426, 0.8984, 0.8487], ["Si", 0.1761, 0.8071, 0.3599], ["Hf", 0.6654, 0.5109, 0.5514], ["O", 0.4621, 0.1001, 0.358], ["Hf", 0.6561, 0.2496, 0.583], ["Hf", 0.491, 0.0029, 0.7026], ["Si", 0.8059, 0.4127, 0.3391], ["Si", 0.3606, 0.3335, 0.7769], ["O", 0.3694, 0.3562, 0.3463], ["Hf", 0.4214, 0.8872, 0.0303], ["O", 0.8027, 0.1778, 0.636], ["O", 0.4501, 0.411, 0.0115], ["Si", 0.7902, 0.6919, 0.0683], ["Hf", 0.639, 0.7052, 0.3472], ["Hf", 0.8972, 0.8279, 0.425], ["Hf", 0.2145, 0.6149, 0.7576], ["O", 0.2925, 0.4555, 0.8394], ["O", 0.7216, 0.5393, 0.3735], ["O", 0.9711, 0.3759, 0.0102], ["O", 0.2824, 0.2343, 0.8435], ["O", 0.7079, 0.6424, 0.9663], ["O", 0.101, 0.1653, 0.9855], ["O", 0.0694, 0.6126, 0.6665], ["O", 0.2109, 0.1049, 0.5003], ["O", 0.2352, 0.3164, 0.0865], ["O", 0.5472, 0.2761, 0.1764], ["O", 0.6969, 0.3633, 0.9544], ["O", 0.9118, 0.7738, 0.8139], ["O", 0.0788, 0.3096, 0.7711], ["Hf", 0.3481, 0.4371, 0.4994], ["Hf", 0.1488, 0.3466, 0.9318], ["O", 0.3442, 0.5755, 0.6368], ["Si", 0.8494, 0.0639, 0.2519], ["O", 0.758, 0.9518, 0.8731], ["O", 0.5319, 0.4027, 0.5504], ["O", 0.0934, 0.5292, 0.9168], ["O", 0.5502, 0.1204, 0.5976], ["O", 0.0712, 0.7235, 0.4047], ["O", 0.7123, 0.3845, 0.6983], ["O", 0.2162, 0.1417, 0.2572], ["O", 0.7437, 0.3417, 0.4499], ["O", 0.9105, 0.1501, 0.3509], ["O", 0.0252, 0.2032, 0.5874], ["O", 0.4882, 0.8588, 0.6045], ["O", 0.2892, 0.8433, 0.4439], ["O", 0.9384, 0.4521, 0.361], ["O", 0.3417, 0.6033, 0.409], ["Hf", 0.3885, 0.7314, 0.5529], ["Hf", 0.5486, 0.264, 0.9615], ["O", 0.1733, 0.4448, 0.4952], ["O", 0.4185, 0.1638, 0.0558], ["O", 0.3782, 0.9797, 0.1839], ["O", 0.4756, 0.7338, 0.2907], ["Hf", 0.308, 0.0309, 0.359], ["O", 0.4979, 0.3112, 0.7952], ["Hf", 0.9054, 0.2998, 0.6994], ["Hf", 0.2535, 0.9156, 0.8104], ["Si", 0.3613, 0.6553, 0.2748], ["Hf", 0.5468, 0.0997, 0.2051], ["O", 0.111, 0.0544, 0.78], ["O", 0.2515, 0.9613, 0.989], ["O", 0.9542, 0.951, 0.5288], ["O", 0.7244, 0.8266, 0.4251], ["Hf", 0.3948, 0.5868, 0.9743], ["O", 0.89, 0.1204, 0.1257], ["O", 0.9089, 0.6016, 0.0655], ["Si", 0.9583, 0.5131, 0.9607], ["Hf", 0.8296, 0.2686, 0.0531], ["O", 0.5542, 0.6448, 0.5052]]}, "notes_on_the_results": {"known_limit": "Against 12 measured cases on GaN and SiC, ten of this method's conduction edges were within about 0.8 eV, as often high as low. MgO's was about 3 eV too low, and that of an oxide of Al and Ti 1.5 eV too high. So a change in the barrier for electrons between insulators was no better than predicting none. "}, "run_times": ["r²SCAN and HSE06 on the channel's crystal in our DFT code (4 atoms): 11 s on 16 vCPUs (Intel Xeon).", "melt, quench and vibrations of the glass with PET-MAD, 6 runs (102 atoms): 1,969 to 2,621 s each on 4 vCPUs (AMD EPYC).", "r²SCAN relaxation of the glass in our DFT code, 6 runs (102 atoms): 174 to 953 s each on 16 vCPUs (AMD EPYC, Intel Xeon).", "levels of the glass in our DFT code, once with HSE06 and twice with dielectric-dependent PBE0, 6 runs (102 atoms): 341 to 704 s each on 16 vCPUs (AMD EPYC, Intel Xeon).", "melt and quench of the insulator on the channel with PET-MAD, 10 runs (288 atoms): 689 to 1,713 s each on 16 vCPUs (AMD EPYC, Intel Xeon).", "r²SCAN relaxation of the stack in our DFT code, 10 runs (378 atoms): 384 to 1,219 s each on 16 vCPUs (AMD EPYC, Intel Xeon)."]}